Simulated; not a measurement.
{"series": "Core levels after a step on several surfaces: W(NtBu)₂(NMe₂)₂ binds at X–H and loses NMe₂ as HNMe₂", "what_changes": "the surface", "about": "These values are gathered from the members' own records, and the series may have further members that aren't given here. A pair of members is compared in the methods that have both. The methods disagree on it if two put it in opposite orders, each by more than any stated margin, and it's otherwise too close to tell if one is within that margin. Signs are counted likewise. A percentage is null where the mean size is within the margin. Agreement between methods doesn't show that they're right.", "quantities": [{"quantity": "W 4f7/2 binding energy from the clean face's vacuum level, in eV", "methods_and_checks": ["Plane-wave PAW DFT in VASP 6.6.1, as the difference of total energies with and without a core hole, corrected on a surface for the hole's periodic images. Each functional takes the same structure, which r²SCAN+rVV10 in our DFT code relaxed, mostly from a learned potential's proposal. Each element's binding energies are tied to one measured line, so the functionals' agreement on their size shows little, and it's their changes between members that test them. The runs have a frozen core, and on our test molecules r²SCAN's 2p shifts of Al, Si, P and S were on average 6 to 7% larger than all-electron PySCF's, by up to 0.6 eV, and some metals' were off by as large a share or more. A small shift whose initial- and final-state parts nearly cancel can be off by a larger one. A member with unlike atoms of an element gives the sort that its note names. Unless the quantity names an element, that atom can be of another element from one member to the next, as the one that binds comes first. Outside metals each face has its own zero, its vacuum level, so a change of binding energy between faces includes that of their potentials, and spectra wouldn't show it as it stands. Members can differ in their site and coverage, and their own records have the known errors."], "members": [{"member": "hydroxylated monoclinic HfO₂(-111), with 2.3 terminal OH and 2.3 bridging OH per nm²", "note": "4f7/2 of W in C10H24N3W, bonded to 3 N, and to 2 O of the surface; its sort is unchecked against measurements", "r²SCAN": 38.72, "HSE06": 38.95, "PBEsol": 38.39}, {"member": "hydroxylated α-Al₂O₃(0001), with 15.3 bridging OH per nm²", "note": "4f7/2 of W in C10H24N3W, bonded to 3 N, and to 3 O of the surface; its own record has a doubt; its sort is unchecked against measurements", "r²SCAN": 37.16, "HSE06": 37.34, "PBEsol": 36.85}, {"member": "α-cristobalite SiO₂(101) with 4.9 single silanols per nm²", "note": "4f7/2 of W in C10H24N3W, bonded to 3 N, and to O of the surface; its sort is unchecked against measurements", "r²SCAN": 39.04, "HSE06": 39.22, "PBEsol": 38.72}, {"member": "β-Si₃N₄(0001) with 6.0 NH₂ and 6.0 NH per nm²", "note": "4f7/2 of W in C10H24N3W, bonded to 3 N, and to N of the surface; its sort is unchecked against measurements", "r²SCAN": 37.33, "HSE06": 37.5, "PBEsol": 37.03}], "agreement": {"margin": 0.1, "all methods": {"on_each_member's_sign": {"agree": 4, "disagree": 0}, "on_each_pair's_order": {"agree": 6, "disagree": 0}}, "HSE06 against r²SCAN": {"on_each_member's_sign": {"agree": 4, "disagree": 0}, "on_each_pair's_order": {"agree": 6, "disagree": 0}, "mean_difference": 0.19, "mean_absolute_difference_as_percent_of_the_mean_size": 0.5, "mean_absolute_difference_in_changes_between_members_as_percent_of_their_mean_size": 2.6}, "PBEsol against r²SCAN": {"on_each_member's_sign": {"agree": 4, "disagree": 0}, "on_each_pair's_order": {"agree": 6, "disagree": 0}, "mean_difference": -0.315, "mean_absolute_difference_as_percent_of_the_mean_size": 0.8, "mean_absolute_difference_in_changes_between_members_as_percent_of_their_mean_size": 1.4}}}, {"quantity": "N 1s binding energy from the clean face's vacuum level, in eV", "methods_and_checks": ["Plane-wave PAW DFT in VASP 6.6.1, as the difference of total energies with and without a core hole, corrected on a surface for the hole's periodic images. Each functional takes the same structure, which r²SCAN+rVV10 in our DFT code relaxed, mostly from a learned potential's proposal. Each element's binding energies are tied to one measured line, so the functionals' agreement on their size shows little, and it's their changes between members that test them. The runs have a frozen core, and on our test molecules r²SCAN's 2p shifts of Al, Si, P and S were on average 6 to 7% larger than all-electron PySCF's, by up to 0.6 eV, and some metals' were off by as large a share or more. A small shift whose initial- and final-state parts nearly cancel can be off by a larger one. A member with unlike atoms of an element gives the sort that its note names. Unless the quantity names an element, that atom can be of another element from one member to the next, as the one that binds comes first. Outside metals each face has its own zero, its vacuum level, so a change of binding energy between faces includes that of their potentials, and spectra wouldn't show it as it stands. Members can differ in their site and coverage, and their own records have the known errors."], "members": [{"member": "hydroxylated monoclinic HfO₂(-111), with 2.3 terminal OH and 2.3 bridging OH per nm²", "note": "1s of N in C10H24N3W, bonded to 2 C and W, and to Hf of the surface; its sort is unchecked against measurements", "r²SCAN": 403.41, "HSE06": 403.52, "PBEsol": 403.55}, {"member": "hydroxylated α-Al₂O₃(0001), with 15.3 bridging OH per nm²", "note": "1s of N in C10H24N3W, bonded to C and W; its own record has a doubt; its sort is unchecked against measurements", "r²SCAN": 400.46, "HSE06": 400.52, "PBEsol": 400.67}, {"member": "α-cristobalite SiO₂(101) with 4.9 single silanols per nm²", "note": "1s of N in C10H24N3W, bonded to C and W; its sort is unchecked against measurements", "r²SCAN": 402.66, "HSE06": 402.75, "PBEsol": 402.81}, {"member": "β-Si₃N₄(0001) with 6.0 NH₂ and 6.0 NH per nm²", "note": "1s of N in C10H24N3W, bonded to C and W; its sort is unchecked against measurements", "r²SCAN": 401.1, "HSE06": 401.19, "PBEsol": 401.3}], "agreement": {"margin": 0.1, "all methods": {"on_each_member's_sign": {"agree": 4, "disagree": 0}, "on_each_pair's_order": {"agree": 6, "disagree": 0}}, "HSE06 against r²SCAN": {"on_each_member's_sign": {"agree": 4, "disagree": 0}, "on_each_pair's_order": {"agree": 6, "disagree": 0}, "mean_difference": 0.0875, "mean_absolute_difference_as_percent_of_the_mean_size": 0.0, "mean_absolute_difference_in_changes_between_members_as_percent_of_their_mean_size": 1.4}, "PBEsol against r²SCAN": {"on_each_member's_sign": {"agree": 4, "disagree": 0}, "on_each_pair's_order": {"agree": 6, "disagree": 0}, "mean_difference": 0.175, "mean_absolute_difference_as_percent_of_the_mean_size": 0.0, "mean_absolute_difference_in_changes_between_members_as_percent_of_their_mean_size": 2.5}}}, {"quantity": "C 1s binding energy from the clean face's vacuum level, in eV", "methods_and_checks": ["Plane-wave PAW DFT in VASP 6.6.1, as the difference of total energies with and without a core hole, corrected on a surface for the hole's periodic images. Each functional takes the same structure, which r²SCAN+rVV10 in our DFT code relaxed, mostly from a learned potential's proposal. Each element's binding energies are tied to one measured line, so the functionals' agreement on their size shows little, and it's their changes between members that test them. The runs have a frozen core, and on our test molecules r²SCAN's 2p shifts of Al, Si, P and S were on average 6 to 7% larger than all-electron PySCF's, by up to 0.6 eV, and some metals' were off by as large a share or more. A small shift whose initial- and final-state parts nearly cancel can be off by a larger one. A member with unlike atoms of an element gives the sort that its note names. Unless the quantity names an element, that atom can be of another element from one member to the next, as the one that binds comes first. Outside metals each face has its own zero, its vacuum level, so a change of binding energy between faces includes that of their potentials, and spectra wouldn't show it as it stands. Members can differ in their site and coverage, and their own records have the known errors."], "members": [{"member": "hydroxylated monoclinic HfO₂(-111), with 2.3 terminal OH and 2.3 bridging OH per nm²", "note": "1s of C in C10H24N3W, bonded to 3 H and N; its sort is unchecked against measurements", "r²SCAN": 290.0, "HSE06": 290.05, "PBEsol": 289.93}, {"member": "hydroxylated α-Al₂O₃(0001), with 15.3 bridging OH per nm²", "note": "1s of C in C10H24N3W, bonded to 3 H and N; its own record has a doubt; its sort is unchecked against measurements", "r²SCAN": 289.47, "HSE06": 289.47, "PBEsol": 289.43}, {"member": "α-cristobalite SiO₂(101) with 4.9 single silanols per nm²", "note": "1s of C in C10H24N3W, bonded to 3 H and N; its sort is unchecked against measurements", "r²SCAN": 291.23, "HSE06": 291.25, "PBEsol": 291.18}, {"member": "β-Si₃N₄(0001) with 6.0 NH₂ and 6.0 NH per nm²", "note": "1s of C in C10H24N3W, bonded to 3 H and N; its sort is unchecked against measurements", "r²SCAN": 289.87, "HSE06": 289.89, "PBEsol": 289.82}], "agreement": {"margin": 0.1, "all methods": {"on_each_member's_sign": {"agree": 4, "disagree": 0}, "on_each_pair's_order": {"agree": 6, "disagree": 0}}, "HSE06 against r²SCAN": {"on_each_member's_sign": {"agree": 4, "disagree": 0}, "on_each_pair's_order": {"agree": 6, "disagree": 0}, "mean_difference": 0.0225, "mean_absolute_difference_as_percent_of_the_mean_size": 0.0, "mean_absolute_difference_in_changes_between_members_as_percent_of_their_mean_size": 2.8}, "PBEsol against r²SCAN": {"on_each_member's_sign": {"agree": 4, "disagree": 0}, "on_each_pair's_order": {"agree": 6, "disagree": 0}, "mean_difference": -0.0525, "mean_absolute_difference_as_percent_of_the_mean_size": 0.0, "mean_absolute_difference_in_changes_between_members_as_percent_of_their_mean_size": 1.7}}}, {"quantity": "shift from the substrate's own line, of a surface atom that the species has changed, in eV", "methods_and_checks": ["Plane-wave PAW DFT in VASP 6.6.1, as the difference of total energies with and without a core hole, corrected on a surface for the hole's periodic images. Each functional takes the same structure, which r²SCAN+rVV10 in our DFT code relaxed, mostly from a learned potential's proposal. Each element's binding energies are tied to one measured line, so the functionals' agreement on their size shows little, and it's their changes between members that test them. The runs have a frozen core, and on our test molecules r²SCAN's 2p shifts of Al, Si, P and S were on average 6 to 7% larger than all-electron PySCF's, by up to 0.6 eV, and some metals' were off by as large a share or more. A small shift whose initial- and final-state parts nearly cancel can be off by a larger one. A member with unlike atoms of an element gives the sort that its note names. Unless the quantity names an element, that atom can be of another element from one member to the next, as the one that binds comes first. Outside metals each face has its own zero, its vacuum level, so a change of binding energy between faces includes that of their potentials, and spectra wouldn't show it as it stands. Members can differ in their site and coverage, and their own records have the known errors."], "members": [{"member": "hydroxylated monoclinic HfO₂(-111), with 2.3 terminal OH and 2.3 bridging OH per nm²", "note": "4f7/2 of surface Hf bonded to 6 O, and to N of the species; its sort is unchecked against measurements", "r²SCAN": 0.01, "HSE06": 0.02, "PBEsol": 0.0}, {"member": "hydroxylated α-Al₂O₃(0001), with 15.3 bridging OH per nm²", "note": "1s of surface O bonded to 2 Al, and to W of the species; its own record has a doubt; its sort is unchecked against measurements", "r²SCAN": -0.63, "HSE06": -0.58, "PBEsol": -0.58}, {"member": "α-cristobalite SiO₂(101) with 4.9 single silanols per nm²", "note": "1s of surface O bonded to Si, and to W of the species; its sort is unchecked against measurements", "r²SCAN": -1.04, "HSE06": -1.02, "PBEsol": -0.98}, {"member": "β-Si₃N₄(0001) with 6.0 NH₂ and 6.0 NH per nm²", "note": "1s of surface N bonded to H and Si, and to W of the species; its sort is unchecked against measurements", "r²SCAN": 0.49, "HSE06": 0.51, "PBEsol": 0.46}], "agreement": {"margin": 0.1, "all methods": {"on_each_member's_sign": {"agree": 3, "disagree": 0, "too_close_to_tell": 1}, "on_each_pair's_order": {"agree": 6, "disagree": 0}}, "HSE06 against r²SCAN": {"on_each_member's_sign": {"agree": 3, "disagree": 0, "too_close_to_tell": 1}, "on_each_pair's_order": {"agree": 6, "disagree": 0}, "mean_difference": 0.025, "mean_absolute_difference_as_percent_of_the_mean_size": 4.6, "mean_absolute_difference_in_changes_between_members_as_percent_of_their_mean_size": 2.3}, "PBEsol against r²SCAN": {"on_each_member's_sign": {"agree": 3, "disagree": 0, "too_close_to_tell": 1}, "on_each_pair's_order": {"agree": 6, "disagree": 0}, "mean_difference": 0.0175, "mean_absolute_difference_as_percent_of_the_mean_size": 6.9, "mean_absolute_difference_in_changes_between_members_as_percent_of_their_mean_size": 6.3}}}]}